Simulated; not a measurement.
{"formula": "BeCdGe2P4", "space_group": "I-4", "property": "Raman spectrum", "method": {"name": "harmonic modes at Γ, from force constants, Born charges and Raman tensors by perturbation theory in r²SCAN, with Placzek's formula for a powder's areas at 532 nm and 300 K, off resonance", "program": "The DFT code, with our own scripts for the modes, their symmetries and their areas", "known_error": "In our tests on 40 insulators, half of 110 measured Raman lines were met within 1.4%, and nine in ten within 7%; the line of largest area was the one that is measured strongest in 8 of 10 crystals (whose spectra we took from memory), and no efficiency was set against a measured one."}, "notes": ["Strongest means of largest area. Widths aren't calculated, and a narrow line may stand taller.", "Only a few kinds of bond are examined in naming a mode's motion, so it may also stretch others.", "Stability away from Γ wasn't calculated.", "The remaining notes are on the crystal's structure and ground state.", "The gap in r²SCAN is typically 20 to 30% too narrow, by our tests."], "caution": "Some of these results are doubtful; see the notes after them.", "structure": {"cell": {"a": 5.444, "c": 10.735}, "sites": [["Be", "2a", 0, 0, 0], ["Cd", "2c", 0, 0.5, 0.25], ["Ge", "2b", 0, 0, 0.5], ["Ge", "2d", 0, 0.5, 0.75], ["P", "8g", 0.2247, 0.2538, 0.8854]], "relaxed_in": "r²SCAN", "starting_structure": "a calculated one from the Open Quantum Materials Database"}, "values": {"lines_allowed_by_symmetry": 15, "strongest_line_cm-1": 303, "strongest_line_percent_of_area": 33, "strongest_line_efficiency_1e-9_per_cm_per_sr": 4700, "total_efficiency_1e-9_per_cm_per_sr": 14000, "lines": [{"frequency_cm-1": 96, "symmetry": "E", "area_percent_of_strongest": 8, "kinetic_energy_and_motion": "Cd 48%, Ge 27%, P 23%"}, {"frequency_cm-1": 104, "symmetry": "B", "area_percent_of_strongest": 2, "kinetic_energy_and_motion": "Cd 57%, Ge 30%"}, {"frequency_cm-1": 154, "symmetry": "E", "area_percent_of_strongest": 38, "kinetic_energy_and_motion": "Ge 69%, P 21%"}, {"frequency_cm-1": 177, "symmetry": "B", "area_percent_of_strongest": 13, "kinetic_energy_and_motion": "Ge 68%, P 22%"}, {"frequency_cm-1": 274, "symmetry": "E", "area_percent_of_strongest": 35, "kinetic_energy_and_motion": "P 59%, Ge 20%"}, {"frequency_cm-1": 289, "symmetry": "B", "area_percent_of_strongest": "<1", "kinetic_energy_and_motion": "P 50%, Ge 32%"}, {"frequency_cm-1": 303, "symmetry": "A", "area_percent_of_strongest": 100, "kinetic_energy_and_motion": "P 100%"}, {"frequency_cm-1": 330, "symmetry": "A", "area_percent_of_strongest": 3, "kinetic_energy_and_motion": "P 100%"}, {"frequency_cm-1": 340, "symmetry": "E", "area_percent_of_strongest": 6, "kinetic_energy_and_motion": "P 70%, Ge 24%; stretches Ge–P"}, {"frequency_cm-1": 352, "symmetry": "B", "area_percent_of_strongest": 17, "kinetic_energy_and_motion": "P 84%; stretches Ge–P"}, {"frequency_cm-1": 360, "symmetry": "A", "area_percent_of_strongest": 16, "kinetic_energy_and_motion": "P 100%; stretches Ge–P"}, {"frequency_cm-1": 371, "symmetry": "E", "area_percent_of_strongest": 18, "kinetic_energy_and_motion": "P 76%, Ge 23%; stretches Ge–P"}, {"frequency_cm-1": 399, "symmetry": "B", "area_percent_of_strongest": 11, "kinetic_energy_and_motion": "P 81%, Ge 16%; stretches Ge–P"}, {"frequency_cm-1": 491, "symmetry": "E", "area_percent_of_strongest": 25, "kinetic_energy_and_motion": "Be 80%, P 19%; stretches Be–P"}, {"frequency_cm-1": 520, "symmetry": "B", "area_percent_of_strongest": 7, "kinetic_energy_and_motion": "Be 79%, P 20%; stretches Be–P"}], "optical_modes_by_where_symmetry_allows_them": {"Raman": "3A", "Raman and infrared": "6B + 6E"}, "mean_electronic_permittivity": 10.39}, "ground_state": {"method": "r²SCAN", "program": "dft", "energy_above_hull_meV_per_atom": 44, "magnetic_order": "none"}, "notes_on_the_results": {"notes": ["In the vibration at 303 cm⁻¹, with the largest move of an atom taken as 0.1 Å, the first-order changes of length include +0.09 Å for Be–P (2.22 Å long) and −0.08 to −0.01 Å for Ge–P (2.32 to 2.36 Å long, and changing most at 2.36).", "For the three strongest lines, the sites with at least 15% of the kinetic energy are: P (100%) in the A line at 303 cm⁻¹; Ge2 (53%), P (21%) and Ge1 (15%) in the E line at 154 cm⁻¹; P (59%) and Ge1 (17%) in the E line at 274 cm⁻¹. An element's sites are numbered in the structure's order.", "With a least direct gap of only 1.53 eV in r²SCAN, the Raman strengths are rough, and in our test a gap of 1.2 eV gave ZnO the wrong strongest line. They grow fast as a gap narrows, so any error in the gap shows in them, and a laser of 2.33 eV that is near the real gap, or above it, gives other strengths, by resonance.", "Polar modes are given at their transverse frequencies, with only the Raman area that is scattered within about 15 cm⁻¹ of those. Their longitudinal and oblique waves scatter at other frequencies, up to 529 cm⁻¹, and are left out of the lines, the total and the shares."]}, "run_times": {"this_property": ["r²SCAN DFPT Γ-point phonons, permittivity and Born charges with their ground state (8 atoms, 5×5×5 k-mesh, further k-points of its own for the field's response): 23 s on 16 vCPUs (AMD EPYC).", "r²SCAN DFPT Raman tensors and χ⁽²⁾ with their ground state (8 atoms, 5×5×5 k-mesh, 7×7×7 k-mesh for the density and further k-points of its own for the field's response): 3.7 min on 16 vCPUs (AMD EPYC).", "Together these used 66 vCPU-minutes."]}}